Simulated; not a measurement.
{"formula": "La2PdGa3Al4", "space_group": "P-4m2", "property": "plasma frequency and Fermi velocity", "method": {"name": "r²SCAN", "program": "The DFT code and BoltzTraP2 26.3.1", "known_error": "In our tests on 28 metals, its plasma frequencies missed the measured ones by 13% in the median and were mostly too high, most of all in the magnets Fe and FeSn, at 1.7 and 2.6 times the measured."}, "notes": ["BoltzTraP2 interpolated the bands from 252 irreducible k-points. The sums over the Fermi surface are at 300 K, without spin–orbit coupling. The plasma frequency is Drude's, unscreened. All electrons are taken to have one mean free path λ, which isn't calculated. Correlations that make electrons heavier are left out."], "structure": {"cell": {"a": 4.335, "c": 10.704}, "sites": [["La", "2g", 0, 0.5, 0.2475], ["Pd", "1a", 0, 0, 0], ["Ga", "1b", 0.5, 0.5, 0], ["Ga", "2g", 0, 0.5, 0.6398], ["Al", "1c", 0.5, 0.5, 0.5], ["Al", "1d", 0, 0, 0.5], ["Al", "2g", 0, 0.5, 0.878]], "relaxed_in": "r²SCAN", "starting_structure": "a calculated one from the Alexandria database"}, "values": {"plasma_frequency_eV": 2.74, "rms_fermi_velocity_1e5_m_per_s": 4.15, "resistivity_times_mean_free_path_1e-16_ohm_m2": 30.0, "lowest_plasma_frequency_eV": 1.9, "highest_plasma_frequency_eV": 3.08, "resistivity_times_mean_free_path_along_best_axis_1e-16_ohm_m2": 24.6, "resistivity_times_mean_free_path_along_worst_axis_1e-16_ohm_m2": 52.9}, "ground_state": {"method": "r²SCAN", "program": "dft", "energy_above_hull_meV_per_atom": 58, "magnetic_order": "none"}, "notes_on_the_results": {"notes": ["The plasma frequency is 3.08 eV in the ab plane and 1.90 along c, with a root mean square of 2.74. On their own k-mesh, these sums have 0.34 states per eV and atom at the Fermi level.", "The resistivity times λ is 24.6 × 10⁻¹⁶ Ω m² in the ab plane and 52.9 along c, with a harmonic mean of 30.0."]}, "run_times": {"this_property": ["r²SCAN single point with band energies (10 atoms, 256 k-points, bands at 50 k-points): 30 s on 4 vCPUs (AMD EPYC).", "r²SCAN single point with band energies, 4 runs (10 atoms, 256 k-points): from 12 s (bands at 105 k-points) to 21 s (bands at 320 k-points) on 16 vCPUs (AMD EPYC), summing to 68 s.", "BoltzTraP2, band interpolation and Boltzmann transport, 3 runs (10 atoms, 5 bands): from 2 s (50 irreducible k-points) to 3 s (252 irreducible k-points) on 4 vCPUs (Intel Xeon), summing to 8 s.", "Together these used 21 vCPU-minutes."]}}